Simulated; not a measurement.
{"formula": "Li2SrCdCl6", "space_group": "C2/c", "property": "relaxed structure and formation energy", "method": {"name": "r²SCAN+rVV10", "program": "dft"}, "notes": ["A learned potential took the relaxation's first steps, and DFT finished it. No distortion of lower symmetry was looked for, except any that an order of spins or orbitals brings, so the crystal may be unstable against one.", "The hull is built from a list of measured and predicted phases of these elements, in the same method. Most of those were relaxed by a learned potential and then loosely by DFT, which in a few left the potential's cell as it was.", "A label such as Cl1 counts that element's sites, in the structure's order.", "The formation energy is relative to bcc Li, fcc Sr (ferromagnetic in r²SCAN+rVV10, unlike the real metal; the moments lower that metal by about 8 meV per Sr atom), hcp Cd and Cl₂ molecules.", "Our list of phases has no other structure of this formula, so none was compared.", "The gap of a halide in r²SCAN+rVV10 is typically 25 to 35% too narrow, by our tests."], "values": {"formation_energy_eV_per_atom": -2.096, "energy_above_hull_meV_per_atom": 63, "cohesive_energy_eV_per_atom": 3.53, "band_gap_eV": 4.71, "gap_is_direct": false, "least_direct_gap_eV": 4.72, "density_g_per_cm3": 2.85, "volume_Å3_per_atom": 24.87, "magnetic_order": "none", "dimensions_of_bonding": 3, "is_polar": false, "nearest_neighbours_Å": {"Li–Cl": 2.34, "Cd–Cl": 2.57, "Sr–Cl": 2.82}, "neighbours": {"Li": "4 Cl at 2.34 to 2.42 Å [LiCl₄ tetrahedron, angles 102 to 120°]", "Sr": "6 Cl (2 at 2.82, 2 at 2.88 and 2 at 2.93 Å) [SrCl₆ octahedron, angles 73 to 100°]", "Cd": "6 Cl (2 at 2.57, 2 at 2.58 and 2 at 2.86 Å) [CdCl₆ octahedron, uneven bonds, angles 75 to 107°]", "Cl1": "1 Li at 2.36 Å, 1 Cd at 2.58 Å and 1 Sr at 2.82 Å", "Cl2": "1 Li at 2.42 Å, 1 Cd at 2.86 Å and 2 Sr at 2.88 and 2.93 Å", "Cl3": "2 Li at 2.34 and 2.37 Å and 1 Cd at 2.57 Å"}, "lowest_mixture_of_other_formulas": [{"formula": "LiCl", "space_group": "Fm-3m", "share_of_atoms": 0.4, "formation_energy_eV_per_atom": -2.126, "structure_is_from": "the Materials Project"}, {"formula": "CdCl2", "space_group": "R-3m", "share_of_atoms": 0.3, "formation_energy_eV_per_atom": -1.429, "structure_is_from": "the Materials Project"}, {"formula": "SrCl2", "space_group": "Pnma", "share_of_atoms": 0.3, "formation_energy_eV_per_atom": -2.932, "structure_is_by_analogy": true}], "energy_above_that_mixture_meV_per_atom": 63}, "structure": {"cell": {"a": 12.127, "b": 11.896, "c": 7.016, "beta": 100.7}, "sites": [["Li", "8f", 0.1774, 0.0813, 0.2998], ["Sr", "4e", 0, 0.4002, 0.25], ["Cd", "4e", 0, 0.7877, 0.25], ["Cl", "8f", 0.1223, 0.2342, 0.0898], ["Cl", "8f", 0.1201, 0.4026, 0.6447], ["Cl", "8f", 0.1395, 0.084, 0.6193]], "relaxed_in": "r²SCAN+rVV10", "before_relaxation": {"source": "a calculated one from the Alexandria database", "space_group": "C2/c", "cell": {"a": 12.532, "b": 12.184, "c": 7.064, "beta": 100.68}, "sites": [["Li", "8f", 0.1815, 0.0822, 0.2965], ["Sr", "4e", 0, 0.4013, 0.25], ["Cd", "4e", 0, 0.7961, 0.25], ["Cl", "8f", 0.1174, 0.2346, 0.0879], ["Cl", "8f", 0.1196, 0.4061, 0.6426], ["Cl", "8f", 0.1392, 0.0825, 0.6171]]}}, "notes_on_the_results": {"notes": ["Through its 4 Cl, Li shares corners with 2 Li (Li–Cl–Li 117°), 3 Sr and 4 Cd. Through its 6 Cl, Sr shares edges with 2 Sr and 3 Cd, and corners with 6 Li. Through its 6 Cl, Cd shares edges with 3 Sr, and corners with 8 Li.", "The SrCl₂ in the mixture lies 9 meV per atom below a measured form, which is in space group Fm-3m (COD 1541509).", "No moments survive from a start with parallel spins.", "The band gap is indirect, from a point near k = (0.77, 0.02, −0.38) to Γ. The least direct gap lies at Γ. Here k is in the reciprocal axes of the conventional cell."], "on_the_method": {"known_error": "On compounds with a large volume per atom in our tests, it missed measured formation enthalpies by 0.06 eV per atom and volumes by 1.7% on average. Its competing phases and elements may have used any of our builds. Put on one zero, their energies agreed within 0.13 meV per atom in nine of ten, but about one magnetic run in fifty ended in another state."}}, "run_times": {"relaxation_and_ground_state": ["The learned potential PET-MAD, first guess at the structure, which DFT may not use (20 atoms): 14 s on 4 vCPUs (AMD EPYC).", "r²SCAN+rVV10 single point, 2 runs (20 atoms): 12 s (90 k-points) and 14 s (24 k-points, spin-polarised) on 16 vCPUs (Intel Xeon).", "r²SCAN+rVV10 relaxation (20 atoms, 24 k-points, 6 steps): 9 s on 16 vCPUs (AMD EPYC).", "r²SCAN+rVV10 single point with band energies, 4 runs (20 atoms, 24 k-points): from 9 s (bands at 15 k-points) to 46 s (bands at 68 k-points) on 16 vCPUs (Intel Xeon), summing to 79 s.", "Together these used 31 vCPU-minutes."]}}